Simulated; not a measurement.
{"formula": "Zn5GaAl2", "space_group": "Immm", "property": "optical response and colour of a metal", "method": {"name": "r²SCAN", "program": "dft", "known_error": "In our tests on 21 metals, its reflectance near 633 nm missed the measured one by 4 percentage points in the median, but by 19 to 28 in copper, TiN and AuAl₂, and in an earlier test by 38 in VN."}, "notes": ["The spectrum is that of independent particles, without local fields or spin–orbit coupling. The free electrons' damping isn't calculated, but taken as 0.1 eV. The transitions between bands are smeared by 0.1 eV, and their lifetimes, which would smooth peaks and dips, are left out.", "A reflectance is a flat surface's at normal incidence, and the colour is that of its mirror reflection in daylight. They and ε are means over polarisations. The film is free-standing and has that mean ε, and the sunlight is AM1.5G. The sphere is far smaller than the wavelength, and a value for a range is a mean over photon energy.", "The lowest plasmon is taken as the first energy at which ε₁ rises through zero with an ε₂ under 2, or under 5 if that zero is sharp. The strongest peak of energy loss can lie far higher. Over 8 eV ε₁ often grazes zero, so the plasmon can be many eV wide, and another zero could have counted. Its energy hasn't been tested against measurement."], "values": {"unscreened_plasma_energy_of_free_electrons_eV": 9.3, "least_unscreened_plasma_energy_over_polarisations_eV": 8.12, "polarisation_of_plasmon_and_onset": "along a", "lowest_plasmon_eV": 13.35, "interband_onset_eV": null, "reflectance_percent": {"450 nm": 90, "550 nm": 90, "633 nm": 90, "650 nm": 90}, "permittivity_at_633_nm": {"ε1": -51, "ε2": 23}, "interband_ε2": {"0.5 eV": 150, "0.75 eV": 107, "1 eV": 88, "1.25 eV": 63, "1.5 eV": 47, "2 eV": 20, "3 eV": 5.6, "5 eV": 1.1}, "plasmonic_quality_−ε1/ε2_at_633_nm": 2.2, "colour_CIELAB": {"L*": 96, "a*": 0, "b*": 0, "C*": 0}, "sunlight_absorbed_by_an_opaque_piece_percent": 11, "daylight_through_a_10_nm_film_percent": 10, "width_of_hyperbolic_range_eV": 0.0, "absorption_of_a_small_sphere_in_water_um2_per_um3": {"400 to 700 nm": 2.9, "700 to 1350 nm": 0.98}, "mean_interband_ε2_from_800_to_2500_nm": 86}, "structure": {"cell": {"a": 2.949, "b": 8.568, "c": 10.041}, "sites": [["Zn", "2a", 0, 0, 0], ["Zn", "8l", 0, 0.2861, 0.3675], ["Ga", "2d", 0.5, 0, 0.5], ["Al", "4i", 0, 0, 0.2713]], "relaxed_in": "r²SCAN", "starting_structure": "a calculated one from the Alexandria database"}, "ground_state": {"method": "r²SCAN", "program": "dft", "energy_above_hull_meV_per_atom": 118, "magnetic_order": "none"}, "notes_on_the_results": {"notes": ["The free electrons' plasma energy is 9.30 eV (10.3 along a, 8.1 along b and 9.4 along c). The plasmon is given for light polarised along a, where the crystal conducts best. With the transitions between bands, the lowest plasmon lies at 13.35 eV, where that polarisation's ε₁ rises through zero and ε₂, with the free electrons' part, is 0.45.", "For light polarised along a, the ε₂ of the transitions between bands is already over 1 at 0.3 eV, the lowest energy that is looked at, so no onset is given. But it falls under 1 higher up. Counting only energies below 5 eV, it stays there longest from 4.58 eV, and that stretch lasts up to 20 eV, as far as is looked. A clear window, in which it stays under 1 just above the plasmon, is looked for only where the plasmon lies under 5 eV.", "At 633 nm, depending on the polarisation, it reflects 91% along a, 86% along b and 92% along c, a contrast of 6 points.", "The absorption of a small sphere of it in water has no strong, clear peak between 0.5 and 5 eV, but rises to 39 μm² per μm³ by 5 eV. The sphere's plasmon needs ε₁ near −3.5 and a small ε₂."]}, "run_times": {"this_property": ["r²SCAN single point with independent-particle optics (8 atoms, 576 k-points, 288-point k-mesh for the optics, 81 bands, k·p interpolation between the k-points): 97 s on 4 vCPUs (Intel Xeon)."]}}